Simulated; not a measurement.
{"series": "Ions by the loss of NCMe from Hf(NCMe)X4, in the gas", "what_changes": "the ligand X", "about": "These values are gathered from the members' own records, and the series may have further members that aren't given here. A pair of members is compared in the methods that have both. The methods disagree on it if two put it in opposite orders, each by more than any stated margin, and it's otherwise too close to tell if one is within that margin. Signs are counted likewise. A percentage is null where the mean size is within the margin. Agreement between methods doesn't show that they're right.", "quantities": [{"quantity": "the threshold at 0 K of dissociative ionisation, in eV", "methods_and_checks": ["A threshold is the least energy that an electron has to bring for the parts at rest, with no barrier or resonance calculated, and a negative one means that the step gives out energy. Single points in PySCF, in a triple-zeta basis with diffuse functions (quadruple zeta for CCSD(T)), on ωB97X-D3(BJ) structures, with a shared spin–orbit shift and, unless the value is vertical, zero-point energy. A member may never have been made. Each ion has the lowest form that any start reached. Other isomers weren't searched for, and may lie lower. The check that follows covers only the members that are marked as within it. On 16 measured thresholds of dissociative ionisation (of halomethanes, three hydrides and three carbonyls), ωB97M-V is off by a mean of 0.25 eV (2.1%), which passes the limit of 3% that was set beforehand, as do its trends."], "members": [{"member": "e⁻ + HfF4(NCMe) → HfF4⁺ + MeCN + 2 e⁻ (X = F)", "ωB97M-V": 14.85, "PBE0-D3(BJ)": 14.65, "r²SCAN-D4": 14.53, "B2GP-PLYP-D3(BJ)": 15.12, "CCSD(T)": 15.15}, {"member": "e⁻ + HfCl4(NCMe) → HfCl4⁺ + MeCN + 2 e⁻ (X = Cl)", "ωB97M-V": 12.16, "PBE0-D3(BJ)": 11.96, "r²SCAN-D4": 11.93, "B2GP-PLYP-D3(BJ)": 12.22, "CCSD(T)": 12.25}, {"member": "e⁻ + Hf(OMe)4(NCMe) → Hf(OMe)4⁺ + MeCN + 2 e⁻ (X = OMe, methoxo)", "ωB97M-V": 9.43, "PBE0-D3(BJ)": 9.21, "r²SCAN-D4": 9.07, "B2GP-PLYP-D3(BJ)": 9.5}], "agreement": {"margin": 0.05, "all methods": {"on_each_member's_sign": {"agree": 3, "disagree": 0}, "on_each_pair's_order": {"agree": 3, "disagree": 0}}, "PBE0-D3(BJ) against ωB97M-V": {"on_each_member's_sign": {"agree": 3, "disagree": 0}, "on_each_pair's_order": {"agree": 3, "disagree": 0}, "mean_difference": -0.207, "mean_absolute_difference_as_percent_of_the_mean_size": 1.7, "mean_absolute_difference_in_changes_between_members_as_percent_of_their_mean_size": 0.4}, "r²SCAN-D4 against ωB97M-V": {"on_each_member's_sign": {"agree": 3, "disagree": 0}, "on_each_pair's_order": {"agree": 3, "disagree": 0}, "mean_difference": -0.303, "mean_absolute_difference_as_percent_of_the_mean_size": 2.5, "mean_absolute_difference_in_changes_between_members_as_percent_of_their_mean_size": 2.4}, "B2GP-PLYP-D3(BJ) against ωB97M-V": {"on_each_member's_sign": {"agree": 3, "disagree": 0}, "on_each_pair's_order": {"agree": 3, "disagree": 0}, "mean_difference": 0.133, "mean_absolute_difference_as_percent_of_the_mean_size": 1.1, "mean_absolute_difference_in_changes_between_members_as_percent_of_their_mean_size": 3.9}, "CCSD(T) against ωB97M-V": {"on_each_member's_sign": {"agree": 2, "disagree": 0}, "on_each_pair's_order": {"agree": 1, "disagree": 0}, "mean_difference": 0.195, "mean_absolute_difference_as_percent_of_the_mean_size": 1.4, "mean_absolute_difference_in_changes_between_members_as_percent_of_their_mean_size": 7.8}}}, {"quantity": "the threshold at 0 K of dissociative attachment, with the electron on what remains, in eV", "methods_and_checks": ["A threshold is the least energy that an electron has to bring for the parts at rest, with no barrier or resonance calculated, and a negative one means that the step gives out energy. Single points in PySCF, in a triple-zeta basis with diffuse functions (quadruple zeta for CCSD(T)), on ωB97X-D3(BJ) structures, with a shared spin–orbit shift and, unless the value is vertical, zero-point energy. A member may never have been made. Each ion has the lowest form that any start reached. Other isomers weren't searched for, and may lie lower. Thresholds of attachment aren't checked against measurements."], "members": [{"member": "e⁻ + HfF4(NCMe) → HfF4⁻ + MeCN (X = F)", "ωB97M-V": 0.44, "PBE0-D3(BJ)": 0.37, "r²SCAN-D4": 0.38, "B2GP-PLYP-D3(BJ)": 0.46, "CCSD(T)": 0.41}, {"member": "e⁻ + HfCl4(NCMe) → HfCl4⁻ + MeCN (X = Cl)", "ωB97M-V": -0.44, "PBE0-D3(BJ)": -0.4, "r²SCAN-D4": -0.39, "B2GP-PLYP-D3(BJ)": -0.27, "CCSD(T)": -0.4}, {"member": "e⁻ + Hf(OMe)4(NCMe) → Hf(OMe)4⁻ + MeCN (X = OMe, methoxo)", "ωB97M-V": 1.08, "PBE0-D3(BJ)": 0.98, "r²SCAN-D4": 0.93, "B2GP-PLYP-D3(BJ)": 1.15}], "agreement": {"margin": 0.05, "all methods": {"on_each_member's_sign": {"agree": 3, "disagree": 0}, "on_each_pair's_order": {"agree": 3, "disagree": 0}}, "PBE0-D3(BJ) against ωB97M-V": {"on_each_member's_sign": {"agree": 3, "disagree": 0}, "on_each_pair's_order": {"agree": 3, "disagree": 0}, "mean_difference": -0.0433, "mean_absolute_difference_as_percent_of_the_mean_size": 10.7, "mean_absolute_difference_in_changes_between_members_as_percent_of_their_mean_size": 9.2}, "r²SCAN-D4 against ωB97M-V": {"on_each_member's_sign": {"agree": 3, "disagree": 0}, "on_each_pair's_order": {"agree": 3, "disagree": 0}, "mean_difference": -0.0533, "mean_absolute_difference_as_percent_of_the_mean_size": 13.3, "mean_absolute_difference_in_changes_between_members_as_percent_of_their_mean_size": 13.2}, "B2GP-PLYP-D3(BJ) against ωB97M-V": {"on_each_member's_sign": {"agree": 3, "disagree": 0}, "on_each_pair's_order": {"agree": 3, "disagree": 0}, "mean_difference": 0.0867, "mean_absolute_difference_as_percent_of_the_mean_size": 13.3, "mean_absolute_difference_in_changes_between_members_as_percent_of_their_mean_size": 9.9}, "CCSD(T) against ωB97M-V": {"on_each_member's_sign": {"agree": 2, "disagree": 0}, "on_each_pair's_order": {"agree": 1, "disagree": 0}, "mean_difference": 0.005, "mean_absolute_difference_as_percent_of_the_mean_size": 8.0, "mean_absolute_difference_in_changes_between_members_as_percent_of_their_mean_size": 8.0}}}]}